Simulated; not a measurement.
{"formula": "NaZn(OH)3·3H2O", "space_group": "P-1", "property": "electric field gradients and quadrupole couplings", "method": {"name": "r²SCAN+rVV10", "program": "dft", "known_error": "In our tests on 74 crystals, 83 quadrupole couplings of various elements lay typically 10% from the measured ones, and within 25% four times in five, though small ones can be far off."}, "notes": ["The gradients are for atoms at rest. Vzz is the tensor's principal value of largest size. A coupling is the size of eQVzz/h, for the isotope's tabulated quadrupole moment Q (Stone, IAEA, INDC(NDS)-0833, 2021). A site's number counts its element's sites in the structure's order.", "Our tests had no ²H. Where water or a CH₃, NH₃ or NH₄ group turns, a measured coupling is an average, and can be far smaller.", "The remaining notes are on the crystal's structure and ground state.", "The gap in r²SCAN+rVV10 is typically 20 to 30% too narrow, by our tests."], "caution": "Some of these results are doubtful; see the notes after them.", "values": {"sites": {"Na": {"Vzz_1e21_V_per_m2": -0.35, "asymmetry": 0.82, "Vzz_axis": "at 81° to its shortest bond (to O)", "isotope": "23Na", "quadrupole_coupling_size_MHz": 0.868, "highest_NQR_line_MHz": 0.48}, "Zn": {"Vzz_1e21_V_per_m2": -2.41, "asymmetry": 0.55, "isotope": "67Zn", "quadrupole_coupling_size_MHz": 7.11, "highest_NQR_line_MHz": 2.03}, "O1": {"Vzz_1e21_V_per_m2": 12.0, "asymmetry": 0.42, "isotope": "17O", "quadrupole_coupling_size_MHz": 7.4, "highest_NQR_line_MHz": 2.15}, "O2": {"Vzz_1e21_V_per_m2": -14.3, "asymmetry": 0.88, "isotope": "17O", "quadrupole_coupling_size_MHz": 8.86, "highest_NQR_line_MHz": 2.39}, "O3": {"Vzz_1e21_V_per_m2": -13.3, "asymmetry": 0.84, "isotope": "17O", "quadrupole_coupling_size_MHz": 8.23, "highest_NQR_line_MHz": 2.24}, "O4": {"Vzz_1e21_V_per_m2": 9.69, "asymmetry": 0.78, "isotope": "17O", "quadrupole_coupling_size_MHz": 6.0, "highest_NQR_line_MHz": 1.64}, "O5": {"Vzz_1e21_V_per_m2": 11.7, "asymmetry": 0.51, "isotope": "17O", "quadrupole_coupling_size_MHz": 7.23, "highest_NQR_line_MHz": 2.07}, "O6": {"Vzz_1e21_V_per_m2": -13.4, "asymmetry": 0.87, "isotope": "17O", "quadrupole_coupling_size_MHz": 8.29, "highest_NQR_line_MHz": 2.24}, "H1": {"Vzz_1e21_V_per_m2": 4.35, "asymmetry": 0.04, "isotope": "2H", "quadrupole_coupling_size_MHz": 0.3, "highest_NQR_line_MHz": 0.228}, "H2": {"Vzz_1e21_V_per_m2": 3.09, "asymmetry": 0.17, "isotope": "2H", "quadrupole_coupling_size_MHz": 0.214, "highest_NQR_line_MHz": 0.169}, "H3": {"Vzz_1e21_V_per_m2": 3.5, "asymmetry": 0.12, "isotope": "2H", "quadrupole_coupling_size_MHz": 0.242, "highest_NQR_line_MHz": 0.189}, "H4": {"Vzz_1e21_V_per_m2": 3.21, "asymmetry": 0.15, "isotope": "2H", "quadrupole_coupling_size_MHz": 0.222, "highest_NQR_line_MHz": 0.174}, "H5": {"Vzz_1e21_V_per_m2": 3.56, "asymmetry": 0.04, "isotope": "2H", "quadrupole_coupling_size_MHz": 0.246, "highest_NQR_line_MHz": 0.187}, "H6": {"Vzz_1e21_V_per_m2": 3.39, "asymmetry": 0.12, "isotope": "2H", "quadrupole_coupling_size_MHz": 0.234, "highest_NQR_line_MHz": 0.183}, "H7": {"Vzz_1e21_V_per_m2": 4.19, "asymmetry": 0.11, "isotope": "2H", "quadrupole_coupling_size_MHz": 0.289, "highest_NQR_line_MHz": 0.225}, "H8": {"Vzz_1e21_V_per_m2": 4.37, "asymmetry": 0.02, "isotope": "2H", "quadrupole_coupling_size_MHz": 0.302, "highest_NQR_line_MHz": 0.228}, "H9": {"Vzz_1e21_V_per_m2": 3.27, "asymmetry": 0.14, "isotope": "2H", "quadrupole_coupling_size_MHz": 0.226, "highest_NQR_line_MHz": 0.177}}}, "structure": {"cell": {"a": 3.275, "b": 7.987, "c": 10.996, "alpha": 94.8, "beta": 97.84, "gamma": 94.31}, "sites": [["Na", "2i", 0.1912, 0.2143, 0.2737], ["Zn", "2i", 0.2321, 0.4131, 0.8268], ["O", "2i", 0.1507, 0.3361, 0.649], ["O", "2i", 0.2455, 0.9774, 0.3772], ["O", "2i", 0.2346, 0.6625, 0.5934], ["O", "2i", 0.2344, 0.4533, 0.1501], ["O", "2i", 0.2222, 0.2295, 0.9336], ["O", "2i", 0.3872, 0.8995, 0.8626], ["H", "2i", 0.0651, 0.8121, 0.071], ["H", "2i", 0.1119, 0.8611, 0.3652], ["H", "2i", 0.0979, 0.6699, 0.5093], ["H", "2i", 0.1961, 0.5423, 0.607], ["H", "2i", 0.1995, 0.3813, 0.0722], ["H", "2i", 0.3409, 0.0181, 0.8821], ["H", "2i", 0.5317, 0.9711, 0.4111], ["H", "2i", 0.42, 0.3134, 0.6285], ["H", "2i", 0.5242, 0.8585, 0.9382]], "relaxed_in": "r²SCAN+rVV10", "starting_structure": "a calculated one from the Materials Project"}, "ground_state": {"method": "r²SCAN+rVV10", "program": "dft", "energy_above_hull_meV_per_atom": 8, "magnetic_order": "none"}, "notes_on_the_results": {"notes": ["Where the asymmetry is near 1, Vzz's sign and axis say little."]}, "run_times": {"this_property": ["r²SCAN+rVV10 single point with electric field gradients (34 atoms, 144 k-points): 12 s on 16 vCPUs (AMD EPYC)."]}}